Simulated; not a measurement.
{"film": "amorphous In–Ga–Zn oxide (In:Ga:Zn = 4:1:1)", "defect": "one N in place of an O", "series": "N atoms in place of O in amorphous In–Ga–Zn oxide (In:Ga:Zn = 4:1:1), from site to site", "method": "Plane-wave PAW DFT in our DFT code, at the one k-point (¼, ¼, ¼) and at the film's own fixed lattice. r²SCAN found the structures, with the middle of a smooth cutoff at 330 eV in the searches and then at 540 eV. HSE06, DD-PBE0 and HISS are single points at those structures, at 510 eV. DD-PBE0 has 1/ε∞ = 0.257 of exact exchange, by the film's calculated ε∞, and HISS is a double range-separated hybrid. An even number of electrons was relaxed without spin, and then tested for a lower magnetic state in r²SCAN, but not in the hybrids. \"HSE06, relaxed\" is no single point, but has each structure converged again in HSE06. At each charge DFT relaxed starting structures about the site. Where a first round of those gave a form of the wanted sort, with an even number of electrons, a learned potential proposed more. The lowest form of that sort was taken, which needn't be the lowest in the cell. Where hops were searched, it then settled, step by step, into any lower minimum that it reaches with its charge kept, either over less than 0.2 eV or, if that minimum is no hop away, by a way no higher than its lowest hop. The film wasn't annealed about it. At −1 it's the ion N³⁻ at the chosen O's site, or within 2.5 Å of it. At 0 that N has one hole, and at +1 it's bonded to a neighbouring O, wherever the two then lie. A lone N with two holes, or one that is bonded to several O, wasn't searched. A single hole counts as trapped if two atoms have at least 0.45 of its spin in r²SCAN, by Hirshfeld's moments. r²SCAN tends to spread a hole, and to distort the film too little about it. It may find none where a hybrid would, and the hybrids' single points may bind one too weakly. That, or a missed form, would make the correlation energy U too low. A formation energy has the Fermi level at the same method's conduction edge, counts N from ½N₂ and O from ½O₂ at rest, and has Kumagai and Oba's correction for a charge's images. A level (q/q′) is the Fermi level at which those charges' lowest forms tie. Unless they say otherwise, levels are counted from the same method's conduction edge in the perfect cell, with its atoms at rest, so a positive one is in the band. The valence edge is that cell's highest filled level, and a level under it means that the holes would rather be in the band. Two charges' forms may lie at different places, and what is calculated from both then includes the energy of that move. The edges are from a 2×2×2 mesh through Γ. Electrons that spread over more than a quarter of the atoms are the band's, and give no value. Atoms' charges and spins, lengths and harmonic wavenumbers are r²SCAN's, the last with all but the defect's own atoms held. A free energy adds the ideal gases, those atoms' modes and an O₂'s spin states, less the chosen O's three modes for each O of the film that those atoms include or replace, and no other change in the film's vibrations or edges. To see whether the glass itself had relaxed, each of r²SCAN's forms was undone and relaxed, which can miss a gain. A form one hop away wasn't, and may include one. It's the end of a hop that was recorded, and others may end lower. In, Ga and Zn count as bonded to O, F or N within 2.65, 2.35 and 2.5 Å, and to Cl within 0.35 more. Two anions are bonded within 2.1 Å, or 2.3 with Cl. A metal's count of O leaves out an added O₂. Its bond to O is broken or made if it passes that length by 0.15 Å on both sides. Coordinates are in Å from the middle of the defect's anions, or from the O that has most of a lone hole, as are a form's distances to the chosen site and to other forms. The film's change leaves out any atom that is added or taken out, with its bonds.", "film's_making": "The film is modelled by 7 cubic, periodic and stoichiometric cells of 174 atoms, with no surface and no hydrogen of their own. A learned potential cooled each from a melt, at 10 K/ps from 1,900 to 700 K, at no pressure. 1 more of this film's cells was dropped for beginning to crystallise. r²SCAN relaxed the cells to zero pressure, though a cube keeps a shear stress of about 1 GPa, and aged them: it put a vacancy (neutral, and +2) or a proton at each O, or a hydride beside each metal atom, relaxed, undid that and relaxed again, and kept any form that was over 0.04 eV lower with no O–O or metal–metal bond. A wider search can still find lower ones. A sputtered or ALD film isn't made so, and its structure may differ.", "known_errors": "At 30 sites of ten such defects in three compositions, r²SCAN's search was repeated with up to twice the starts and other random shakes. Of their 55 forms, 51 kept their energy within 0.05 eV. The other four differed by 0.3 to 0.5 eV (20 to 35% of r²SCAN's mean gap), two each way, so a search can miss a lower form. In cells four times as large, relaxed again in r²SCAN at the lower cutoff and with no new search, 55 formation energies moved by 0.13 eV, and 39 levels by 0.12 (root mean squares; both about 9% of that gap). Those of charged added O, of two holes and of two trapped electrons moved by up to 0.5. At the same structures, 16 r²SCAN levels differed in VASP by 0.04 eV, and 47 formation energies by 0.08 (root mean squares; 3 and 6% of that gap). From each method's conduction edge, 27 two-electron levels of added O, and of N, F or Cl in an O's place, lay on average 0.60 eV higher in r²SCAN than in the RPA with G₀W₀'s edge, and 0.42 higher in HSE06 (20 and 14% of G₀W₀'s gap). DD-PBE0's and HISS's differed from the RPA's by 2 and 4% of it (root mean squares).", "lab_check": "No energy or level of this defect in an amorphous film was compared with a measurement, so those and their trends with composition are unchecked. In crystals, the enthalpies of making Zn₃N₂, GaN and InN from their metals' oxides and N₂, with O₂ given off, were compared with measured ones, at 298 K and with r²SCAN's harmonic modes. HSE06's were 8% too low (0.39 eV for each N; a root mean square), which misses our bar of 0.2 eV, DD-PBE0's 8%, r²SCAN's 6% and HISS's 3%. HSE06's changes between metals were off by 22% of the measured changes, within our bar of 50%. In crystalline ZnO, the (0/−1) level's depth under the conduction edge was compared with a measured optical threshold. HSE06's was 45% too shallow (0.95 eV), which misses our bar of 0.3 eV, r²SCAN's 72%, DD-PBE0's 30% and HISS's 27%, though a threshold can overstate a level's depth. There HSE06 puts most of the neutral form's hole on N, as is observed. The level's change between oxides is unchecked. HSE06's gap of amorphous InGaZnO₄ is 21% under measured ones, and DD-PBE0's and HISS's are 8 to 9% over.", "cell": {"atoms": "In48 Ga12 Zn12 O102", "side_Å": 13.17, "film's_density_g/cm³": 6.37}, "site": "cell 6, site 170 (In3), an O that was chosen at random, apart from its cell's others", "that_O_in_the_perfect_film": {"its_metals_(and_how_many_O_each_has)": "In at 2.07 Å (6 O), In at 2.10 Å (6 O), In at 2.23 Å (6 O)", "Bader_charge_e": -1.28, "electron's_potential_energy_over_the_mean_at_O_eV": 0.69, "atoms_within_3.5_Å_of_it_xyz": "O 0.00 0.00 0.00; In 1.03 -1.67 0.65; In 0.51 1.45 1.43; In -1.85 0.52 -1.13; O -1.68 2.06 0.53; O 2.17 0.01 1.84; O -0.88 -0.52 -2.74; O -0.92 -2.16 1.80; In -2.11 -0.49 2.17; O -2.99 -0.72 0.23; O -0.66 2.26 -2.00; In 0.69 0.71 -2.96; O -0.64 0.72 2.98; O 2.19 -2.06 -1.08; O 2.47 0.98 -2.02; O 0.90 3.23 0.43; Zn 2.24 2.43 -0.88"}, "cell's_gap_eV": {"r²SCAN": 1.11, "HSE06": 2.15, "DD-PBE0": 2.91, "HISS": 3.1, "HSE06, relaxed": 2.23}, "calculated_static_permittivity_in_the_correction": 14.0, "charges": [{"charge": "+1", "starting_structures": "33", "it_is": "N bonded to an O", "bonds": ["O–N at 1.520 Å"], "its_anions": [{"atom": "O", "its_metals_(and_how_many_O_each_has)": "Zn at 1.96 Å (5 O), In at 2.13 Å (5 O)", "Bader_charge_e": -0.89}, {"atom": "N", "its_metals_(and_how_many_O_each_has)": "Zn at 1.97 Å (3 O), In at 2.14 Å (4 O), In at 2.23 Å (5 O)", "Bader_charge_e": -0.87}], "from_the_chosen_site_Å": 2.46, "film's_change": {"furthest_move": "Zn by 1.04 Å", "move_over_0.5_Å": "1 Zn, 1 In and 2 O", "bonds_broken": "1 In–O, 1 Ga–O and 1 Zn–O", "bonds_made": "1 In–O"}, "atoms_within_3.5_Å_xyz": "O 0.51 -0.15 0.54; N -0.51 0.15 -0.54; Zn -0.40 0.04 2.27; Zn 0.33 1.42 -1.79; In -0.94 -1.92 -0.89; In -1.74 1.82 0.30; In 2.54 0.27 0.08; O 2.06 1.88 -1.09; O -2.48 0.43 1.71; O -0.62 2.18 2.16; O -0.06 -3.36 0.41; O 0.24 -2.18 -2.62; O -1.24 -1.68 2.73; O -0.95 3.14 -1.10; O 2.95 -1.17 -1.45", "its_own_atoms'_wavenumbers_cm⁻¹": [778, 613, 546, 479, 266, 236], "highest_filled_Kohn–Sham_level,_where_it's_over_the_valence_edge_and_lies_at_the_defect,_from_the_conduction_edge_eV": {"r²SCAN": -0.88, "HSE06": -1.84, "DD-PBE0": -2.6, "HISS": -2.73, "HSE06, relaxed": -1.89}, "formation_energy_eV": {"r²SCAN": 4.59, "HSE06": 4.5, "DD-PBE0": 4.84, "HISS": 4.96, "HSE06, relaxed": 4.56}, "of_which_the_images'_correction_in_r²SCAN_eV": 0.09, "to_add_for_a_free_energy_eV": {"against": "1 bar of N₂ and 0.2 bar of O₂", "100 °C": -0.04}}, {"charge": "0", "starting_structures": "8, of which 1 shared their charge with a band, or had no bond to hold it", "its_anions": [{"atom": "N", "its_metals_(and_how_many_O_each_has)": "In at 2.12 Å (5 O), In at 2.17 Å (4 O), In at 2.27 Å (5 O)", "Bader_charge_e": -1.09, "spin": 0.81}], "atoms_with_at_least_0.1_of_the_hole's_spin": [{"atom": "N", "its_metals_(and_how_many_O_each_has)": "In at 2.12 Å (5 O), In at 2.17 Å (4 O), In at 2.27 Å (5 O)", "Bader_charge_e": -1.09, "spin": 0.81, "is_the_defect's_own_atom": true}], "from_the_chosen_site_Å": 0.04, "film's_change": {"furthest_move": "In by 0.12 Å"}, "atoms_within_3.5_Å_xyz": "N 0.00 0.00 0.00; In 1.05 -1.70 0.70; In 0.60 1.45 1.49; In -1.89 0.54 -1.14; O -1.78 2.07 0.49; O 2.22 -0.01 1.92; O -0.93 -0.48 -2.78; O -0.97 -2.16 1.84; O -3.02 -0.70 0.26; O -0.65 2.29 -2.00; O -0.68 0.74 2.95; In -2.17 -0.49 2.20; In 0.66 0.72 -3.00; O 2.19 -2.10 -1.04; O 2.41 0.97 -1.99; Zn 2.17 2.44 -0.88; O 0.85 3.26 0.46", "formation_energy_eV": {"r²SCAN": 4.69, "HSE06": 4.71, "DD-PBE0": 4.72, "HISS": 4.79, "HSE06, relaxed": 4.7}}, {"charge": "−1", "starting_structures": "34", "it_is": "a nitride ion", "its_anions": [{"atom": "N", "its_metals_(and_how_many_O_each_has)": "In at 2.14 Å (5 O), In at 2.17 Å (4 O), In at 2.20 Å (4 O), In at 2.20 Å (4 O)", "Bader_charge_e": -1.54}], "from_the_chosen_site_Å": 0.44, "film's_change": {"furthest_move": "In by 1.01 Å", "move_over_0.5_Å": "1 In, 3 O and 1 Ga", "bonds_broken": "5 In–O and 1 Ga–O", "bonds_made": "1 In–O and 1 Ga–O"}, "atoms_within_3.5_Å_xyz": "N 0.00 0.00 0.00; In 0.95 -1.61 1.05; In 0.85 -0.06 -2.00; In 0.35 1.42 1.64; In -1.96 0.69 -0.72; O -1.73 2.05 1.03; O 2.23 -1.95 -0.64; O 2.09 0.09 2.21; O -1.09 2.49 -1.51; O 2.57 0.97 -1.57; O -0.97 -2.06 2.23; O -3.06 -0.62 0.68; O -0.88 0.11 -3.09; Zn 2.21 2.48 -0.53; In -2.18 -0.39 2.62; O 0.85 3.28 0.80", "its_own_atoms'_wavenumbers_cm⁻¹": [592, 549, 393], "highest_filled_Kohn–Sham_level,_where_it's_over_the_valence_edge_and_lies_at_the_defect,_from_the_conduction_edge_eV": {"r²SCAN": -0.75, "HSE06": -1.59, "DD-PBE0": -2.33, "HISS": -2.36, "HSE06, relaxed": -1.75}, "formation_energy_eV": {"r²SCAN": 4.61, "HSE06": 4.39, "DD-PBE0": 4.08, "HISS": 4.25, "HSE06, relaxed": 4.33}, "of_which_the_images'_correction_in_r²SCAN_eV": 0.11, "to_add_for_a_free_energy_eV": {"against": "1 bar of N₂ and 0.2 bar of O₂"}}], "between_the_charges'_forms_in_r²SCAN_Å": {"+1 and 0": 2.4, "+1 and −1": 2.7, "0 and −1": 0.4}, "levels_from_the_conduction_edge_eV": {"(+1/−1)": {"r²SCAN": 0.01, "HSE06": -0.05, "DD-PBE0": -0.38, "HISS": -0.35, "HSE06, relaxed": -0.12}, "(+1/0)": {"r²SCAN": 0.1, "HSE06": 0.21, "DD-PBE0": -0.12, "HISS": -0.16, "HSE06, relaxed": 0.14}, "(0/−1)": {"r²SCAN": -0.08, "HSE06": -0.32, "DD-PBE0": -0.64, "HISS": -0.54, "HSE06, relaxed": -0.37}}, "those_levels_over_the_valence_edge_eV": {"(+1/−1)": {"r²SCAN": 1.12, "HSE06": 2.09, "DD-PBE0": 2.53, "HISS": 2.75, "HSE06, relaxed": 2.11}, "(+1/0)": {"r²SCAN": 1.21, "HSE06": 2.36, "DD-PBE0": 2.78, "HISS": 2.94, "HSE06, relaxed": 2.37}, "(0/−1)": {"r²SCAN": 1.03, "HSE06": 1.83, "DD-PBE0": 2.27, "HISS": 2.56, "HSE06, relaxed": 1.85}}, "correlation_energy_U,_the_second_electron's_level_less_the_first's_eV": {"r²SCAN": -0.18, "HSE06": -0.54, "DD-PBE0": -0.51, "HISS": -0.38, "HSE06, relaxed": -0.52}, "stablest_of_these_charges_at_the_conduction_edge,_before_any_hop": {"r²SCAN": "+1", "HSE06": "−1", "DD-PBE0": "−1", "HISS": "−1", "HSE06, relaxed": "−1"}, "those_methods_agree_on_it": false, "formation_energy_of_this_site's_bare_vacancy,_before_any_settling_elsewhere,_by_charge_eV": {"+2": {"r²SCAN": 2.37, "HSE06": 2.48, "DD-PBE0": 3.16, "HISS": 3.54, "HSE06, relaxed": 2.61}, "0": {"r²SCAN": 3.26, "HSE06": 3.01, "DD-PBE0": 3.05, "HISS": 3.46, "HSE06, relaxed": 2.97}}, "energy_of_filling_it_from_½N₂,_with_electrons_at_the_conduction_edge_eV": {"from charge 0 to −1": {"r²SCAN": 1.34, "HSE06": 1.38, "DD-PBE0": 1.03, "HISS": 0.79, "HSE06, relaxed": 1.36}, "from charge +2 to −1": {"r²SCAN": 2.24, "HSE06": 1.91, "DD-PBE0": 0.92, "HISS": 0.71, "HSE06, relaxed": 1.72}}, "note_on_the_runs": "A run of rough relaxations has up to four, with the time of all and the steps of the longest.", "run_times": ["rough r²SCAN relaxations of a search, in our DFT code, 42 runs (174 atoms): 83 to 2,894 s each on 4 vCPUs (AMD EPYC, Intel Xeon).", "relaxations with a learned potential, and not DFT, 2 runs (174 atoms): 5 to 9 s each on one shared H100.", "r²SCAN relaxation and single point, in our DFT code, 5 runs (174 atoms): 223 to 699 s each on 8 vCPUs (AMD EPYC, Intel Xeon).", "single points in HSE06, DD-PBE0, HISS, with the search for lower states, in our DFT code, 2 runs (174 atoms): 44 to 54 s each on one H100.", "HSE06 relaxation and single point, in our DFT code, 2 runs (174 atoms): 32 to 36 s each on one H100.", "r²SCAN force constants by finite differences, in our DFT code, 3 runs (174 atoms): 310 to 1,449 s each on 8 vCPUs (AMD EPYC, Intel Xeon).", "single points in HSE06, DD-PBE0, HISS, with the search for lower states, in our DFT code (174 atoms): 5,202 s on 16 vCPUs (AMD EPYC).", "HSE06 relaxation and single point, in our DFT code (174 atoms): 2,772 s on 16 vCPUs (AMD EPYC).", "the molecule N₂ in each method, with its modes, in our DFT code (2 atoms): 248 s on 8 vCPUs (Intel Xeon).", "the molecule O₂ in each method, in our DFT code (2 atoms): 58 s on one H200.", "single point with r²SCAN, then GW, in our DFT code (174 atoms): 43 s on one H200.", "rough r²SCAN relaxations of a search, in our DFT code (174 atoms): 61 s on 8 vCPUs (AMD EPYC).", "single points in HSE06, DD-PBE0, HISS, with the search for lower states, in our DFT code (174 atoms): 40 s on one H200.", "HSE06 relaxation and single point, in our DFT code (174 atoms): 30 s on one H200.", "single points in r²SCAN, HSE06, DD-PBE0, HISS, with the search for lower states, in our DFT code (174 atoms): 136 s on one H200.", "single points in HSE06, with the search for lower states, in our DFT code (174 atoms): 39 s on one H200."]}